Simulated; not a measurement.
{"material": "amorphous SiO₂/largely crystalline HfO₂ with an oxide layer of 75% Rb and 25% Ga", "family": "dipole layers between amorphous silica and largely crystalline hafnia", "design": {"dopant": "Ga", "codopant": "Rb", "share": 75}, "added_cations_1e14_per_cm2": {"Ga": 1.81, "Rb": 5.44}, "method": "Learned potentials made this structure. NEP89 quenched the two films, and PET-MAD relaxed them, and then, with every mass set to 25 u, melted the middle of the stack at 5000 K, held it at 3200 K for 4.5 ps, cooled it to 1400 K in 9 ps and then to 100 K, and relaxed it. r²SCAN at 500 eV (PAW, Γ point, dipole correction) then relaxed it for up to 12 steps, towards 0.12 eV/Å. Atoms tagged 0 stayed where the potentials put them, and those tagged 2 moved as one body. The undoped stacks' and crystalline oxides' values were calculated beforehand in the DFT code, with the same PAW files. A threshold shift is the vacuum step of a blank, which is the same stack with a layer of HfO₂, less this stack's.", "check_against_measurements": "This method missed its check: for six elements, differences between mean shifts were 0.32 V off, where 0.25 was allowed and predicting no change gives 0.44. That supports a large change's direction, and not its size. The other quantities are unchecked. No measured shift was compared for Ga. No measured shift was compared for Rb.", "limits": "There is no silicon channel, gate metal or fixed charge, and the layer was put at the interface by hand. The potentials have no explicit long-range electrostatics. PET-MAD's energies favour large dipoles more than r²SCAN's do, so it probably exaggerates differences between layers. The slab's free faces can set its gap. The melt's height is fixed by an assumed volume for each oxide, which the added thickness mostly repeats.", "note": "This is one small glass. Its step scatters from glass to glass by 0.6 to 1.2 V, depending on the layer, so only the mean of many is a prediction. A state's shares are as the DFT code divides it among the atoms, and another division would give other shares.", "zero_of_the_shifts": "The blank only adds HfO₂ to HfO₂, which should shift nothing, yet its vacuum step lies 0.26 ± 0.05 V from that of the stack with no layer, for an unknown cause. So the zero of these shifts is unsure by about that much, and those from the blank were mostly more negative than the measured ones.", "threshold_shift_of_all_cells_V": {"mean": -1.394, "standard_error": 0.114, "cells": 125, "mean_from_the_stack_with_no_layer": -1.127}, "r2SCAN": {"vacuum_step_hafnia_less_silica_eV": 0.3, "slab_gap_eV": 3.519, "highest_filled_state_shares": {"Si": 0.0, "O": 0.92, "Hf": 0.07, "Rb": 0.01, "Ga": 0.0}, "lowest_empty_state_shares": {"Si": 0.23, "O": 0.71, "Hf": 0.01, "Rb": 0.04, "Ga": 0.01}, "threshold_shift_V": -2.392, "largest_force_left_eV_per_angstrom": 0.249, "dopants": {"Ga": {"effective_coordination_number": 4.31, "oxygen_bond_angstrom": 1.896, "share_of_its_oxygens_on_Si": 0.44, "share_of_its_oxygens_on_Hf": 0.56}, "Rb": {"effective_coordination_number": 6.74, "oxygen_bond_angstrom": 2.969, "share_of_its_oxygens_on_Si": 0.55, "share_of_its_oxygens_on_Hf": 0.48}}, "Si_O_Si_bridges": 45, "oxygens_on_one_Si": 6, "O_O_bonds": 0}, "structure_from_the_learned_potentials": {"cell_angstrom": [10.5, 10.5, 29.0], "elements": "Si O Si Si Si O O O O Si O O Si O O O O O Si O O Si O O Si Si O Si O Si O O O O Si O O Si O Si O O O Si Si O Si Si Si O Si O O O Si O O O O O O O O Si O O O O O Si O O O Hf Hf Hf Hf Hf Hf O Hf O Hf O O O O O Hf Hf O O O O Hf O O O Hf O O O O O Hf O O O O Hf Hf Hf Hf O O O O O O O O Hf O Hf O O O Hf O O O O Hf O O O O Hf O Hf O O Hf O Rb Rb O Ga Rb O O Ga Rb Rb Rb O O O", "tags": "11110110001110111110001100100110001001000111100100111100011001000011011112122121111121212221122221111212121121221211221111211221112211222222122211111111111111", "positions_angstrom": [[2.234, 9.938, 14.911], [8.872, 10.039, 11.913], [9.057, 8.413, 11.892], [2.105, 6.868, 9.257], [8.864, 7.868, 6.298], [10.292, 1.764, 12.058], [1.081, 5.604, 9.225], [5.533, 2.681, 6.635], [7.373, 4.471, 5.995], [2.384, 2.802, 8.851], [5.197, 8.636, 12.461], [9.4, 4.211, 10.209], [4.99, 4.85, 11.6], [10.433, 10.126, 8.526], [4.118, 10.146, 10.696], [8.85, 1.162, 9.79], [9.1, 8.027, 10.27], [3.224, 1.689, 9.638], [7.872, 7.491, 9.357], [9.747, 3.645, 5.346], [7.304, 3.575, 8.439], [9.928, 2.061, 5.726], [5.808, 6.114, 12.182], [0.894, 9.115, 14.571], [4.35, 5.27, 8.755], [6.373, 3.944, 7.145], [2.204, 7.219, 10.851], [0.784, 9.171, 7.514], [3.167, 4.187, 8.636], [2.147, 6.061, 12.036], [0.897, 5.022, 11.727], [6.188, 0.344, 5.616], [8.029, 0.079, 7.462], [1.421, 7.861, 8.199], [0.496, 4.482, 10.254], [2.064, 2.247, 7.387], [4.922, 0.519, 7.969], [6.078, 1.956, 11.779], [10.311, 8.581, 6.377], [8.949, 4.845, 6.128], [3.718, 6.763, 8.834], [2.206, 6.629, 13.489], [10.301, 7.798, 12.624], [8.464, 4.582, 8.948], [4.553, 0.784, 9.554], [1.906, 10.106, 6.83], [2.13, 1.106, 6.254], [9.01, 1.126, 11.448], [5.07, 1.144, 6.469], [5.334, 5.141, 7.486], [6.263, 7.635, 11.787], [7.686, 7.781, 12.521], [5.775, 1.604, 10.225], [7.704, 5.898, 9.44], [7.746, 10.481, 5.856], [3.649, 1.097, 5.67], [9.071, 6.394, 5.623], [5.228, 4.843, 10.024], [5.544, 3.446, 12.207], [9.815, 1.931, 7.355], [0.899, 1.515, 5.255], [3.184, 10.041, 13.438], [9.45, 4.824, 7.685], [9.256, 0.728, 8.294], [8.181, 7.773, 7.783], [7.981, 8.925, 5.416], [3.419, 5.008, 11.893], [7.654, 1.899, 12.029], [8.751, 1.072, 5.139], [4.401, 10.028, 12.344], [6.5, 7.958, 10.179], [1.136, 3.07, 9.811], [1.797, 6.634, 20.283], [7.118, 9.281, 23.432], [5.642, 7.777, 18.033], [8.868, 6.697, 22.333], [5.366, 1.445, 22.331], [6.925, 5.229, 19.73], [5.366, 6.695, 22.334], [7.226, 6.423, 18.179], [8.944, 7.688, 18.64], [0.283, 1.216, 17.978], [8.949, 2.453, 18.337], [2.156, 9.41, 19.145], [1.865, 0.076, 23.802], [9.749, 3.596, 19.658], [0.121, 5.288, 21.854], [2.028, 4.341, 19.133], [0.118, 9.284, 23.433], [1.866, 6.695, 22.338], [0.114, 0.038, 21.849], [1.803, 1.133, 20.29], [9.387, 3.465, 16.665], [3.615, 0.033, 21.847], [0.118, 4.032, 23.435], [7.118, 2.558, 22.043], [1.865, 2.882, 23.858], [5.401, 6.572, 20.212], [0.24, 4.924, 16.402], [5.395, 2.952, 16.375], [8.827, 6.335, 20.224], [8.868, 8.133, 23.86], [9.037, 9.141, 20.01], [5.366, 0.074, 23.803], [7.178, 10.374, 19.589], [0.118, 7.814, 22.043], [7.288, 3.541, 18.795], [7.194, 1.149, 18.01], [8.865, 0.074, 23.808], [3.594, 0.249, 19.686], [8.868, 1.446, 22.332], [3.618, 9.282, 23.431], [0.269, 10.37, 19.588], [1.867, 8.135, 23.861], [5.432, 1.281, 20.16], [1.468, 6.743, 16.143], [7.119, 0.032, 21.847], [3.616, 7.808, 22.046], [7.441, 8.951, 18.081], [5.491, 7.897, 16.214], [0.049, 8.781, 17.917], [5.513, 2.576, 18.176], [0.117, 2.566, 22.04], [3.487, 5.563, 19.688], [10.244, 6.051, 18.056], [7.118, 7.808, 22.044], [8.864, 5.324, 23.804], [2.009, 8.077, 17.505], [8.898, 1.109, 20.053], [5.164, 9.474, 19.127], [5.367, 2.882, 23.857], [3.613, 5.281, 21.851], [0.337, 5.169, 19.781], [4.985, 4.294, 19.162], [7.115, 5.282, 21.849], [3.616, 2.559, 22.044], [5.365, 5.323, 23.807], [3.616, 4.03, 23.434], [8.869, 2.883, 23.86], [1.864, 1.447, 22.329], [10.115, 5.748, 14.715], [5.367, 8.133, 23.858], [7.117, 4.03, 23.432], [1.867, 5.325, 23.814], [1.268, 9.993, 11.198], [8.305, 4.511, 13.308], [1.709, 3.581, 16.32], [0.664, 7.245, 14.331], [9.322, 10.456, 15.742], [3.599, 6.944, 18.177], [2.957, 9.208, 16.167], [1.904, 1.915, 17.084], [4.141, 5.424, 15.599], [5.469, 0.105, 15.744], [1.83, 2.862, 13.498], [5.302, 0.85, 12.704], [1.938, 0.948, 15.406], [3.505, 1.514, 18.065]]}, "structure_after_r2SCAN": {"cell_angstrom": [10.5, 10.5, 29.0], "elements": "Si O Si Si Si O O O O Si O O Si O O O O O Si O O Si O O Si Si O Si O Si O O O O Si O O Si O Si O O O Si Si O Si Si Si O Si O O O Si O O O O O O O O Si O O O O O Si O O O Hf Hf Hf Hf Hf Hf O Hf O Hf O O O O O Hf Hf O O O O Hf O O O Hf O O O O O Hf O O O O Hf Hf Hf Hf O O O O O O O O Hf O Hf O O O Hf O O O O Hf O O O O Hf O Hf O O Hf O Rb Rb O Ga Rb O O Ga Rb Rb Rb O O O", "tags": "11110110001110111110001100100110001001000111100100111100011001000011011112122121111121212221122221111212121121221211221111211221112211222222122211111111111111", "positions_angstrom": [[2.559, 10.328, 14.866], [8.601, 10.113, 11.78], [9.107, 8.559, 11.826], [2.112, 6.872, 9.229], [8.864, 7.868, 6.298], [10.375, 1.568, 12.062], [1.094, 5.606, 9.188], [5.533, 2.681, 6.635], [7.373, 4.471, 5.995], [2.384, 2.802, 8.851], [5.396, 8.727, 12.473], [9.44, 4.191, 10.192], [5.032, 4.939, 11.6], [10.433, 10.126, 8.526], [4.331, 10.218, 10.687], [8.876, 1.24, 9.749], [9.18, 8.069, 10.227], [3.245, 1.69, 9.626], [7.935, 7.496, 9.368], [9.747, 3.645, 5.346], [7.304, 3.575, 8.439], [9.928, 2.061, 5.726], [5.832, 6.2, 12.199], [1.174, 9.621, 14.451], [4.35, 5.27, 8.755], [6.373, 3.944, 7.145], [2.2, 7.296, 10.782], [0.784, 9.171, 7.514], [3.167, 4.187, 8.636], [2.188, 6.177, 11.984], [0.93, 5.141, 11.7], [6.188, 0.344, 5.616], [8.029, 0.079, 7.462], [1.421, 7.861, 8.199], [0.516, 4.522, 10.26], [2.064, 2.247, 7.387], [4.922, 0.519, 7.969], [6.22, 2.128, 11.705], [10.311, 8.581, 6.377], [8.949, 4.845, 6.128], [3.718, 6.763, 8.834], [2.334, 6.917, 13.343], [10.46, 8.268, 12.54], [8.479, 4.57, 8.963], [4.637, 0.871, 9.552], [1.906, 10.106, 6.83], [2.13, 1.106, 6.254], [9.022, 1.168, 11.406], [5.07, 1.144, 6.469], [5.334, 5.141, 7.486], [6.397, 7.676, 11.792], [7.852, 7.732, 12.476], [5.815, 1.793, 10.159], [7.759, 5.906, 9.453], [7.746, 10.481, 5.856], [3.649, 1.097, 5.67], [9.071, 6.394, 5.623], [5.255, 4.906, 10.019], [5.555, 3.531, 12.196], [9.815, 1.931, 7.355], [0.899, 1.515, 5.255], [3.462, 10.261, 13.391], [9.45, 4.824, 7.685], [9.256, 0.728, 8.294], [8.181, 7.773, 7.783], [7.981, 8.925, 5.416], [3.449, 5.11, 11.858], [7.795, 2.15, 11.909], [8.751, 1.072, 5.139], [4.665, 10.142, 12.325], [6.576, 7.982, 10.177], [1.174, 3.095, 9.853], [2.256, 7.435, 19.8], [7.567, 10.077, 23.036], [6.058, 8.497, 17.614], [9.317, 7.493, 21.937], [5.814, 2.241, 21.935], [7.382, 5.972, 19.355], [5.814, 7.491, 21.938], [7.655, 7.145, 17.768], [9.333, 8.484, 18.302], [0.695, 1.948, 17.638], [9.36, 3.161, 18.002], [2.569, 10.107, 18.89], [2.313, 0.872, 23.406], [10.12, 4.394, 19.281], [0.57, 6.084, 21.458], [2.406, 5.153, 18.611], [0.566, 10.08, 23.037], [2.314, 7.491, 21.942], [0.562, 0.834, 21.453], [2.249, 1.911, 19.883], [9.824, 4.172, 16.361], [4.063, 0.829, 21.451], [0.566, 4.828, 23.039], [7.566, 3.354, 21.647], [2.313, 3.678, 23.462], [5.857, 7.306, 19.809], [0.774, 5.548, 16.184], [5.842, 3.776, 16.032], [9.255, 7.088, 19.837], [9.317, 8.929, 23.464], [9.384, 9.895, 19.693], [5.814, 0.87, 23.408], [7.58, 11.116, 19.228], [0.566, 8.61, 21.647], [7.715, 4.325, 18.324], [7.621, 1.894, 17.633], [9.313, 0.87, 23.412], [4.018, 0.954, 19.313], [9.316, 2.242, 21.937], [4.066, 10.078, 23.035], [0.704, 11.119, 19.246], [2.315, 8.931, 23.466], [5.874, 2.012, 19.765], [1.95, 7.307, 15.916], [7.567, 0.828, 21.451], [4.064, 8.604, 21.65], [7.84, 9.705, 17.706], [5.974, 8.558, 15.777], [0.445, 9.564, 17.666], [5.961, 3.303, 17.826], [0.565, 3.362, 21.644], [3.963, 6.233, 19.311], [10.776, 6.917, 17.745], [7.566, 8.604, 21.648], [9.312, 6.12, 23.409], [2.262, 8.496, 17.509], [9.321, 1.866, 19.688], [5.581, 10.205, 18.717], [5.815, 3.678, 23.461], [4.061, 6.077, 21.455], [0.744, 5.922, 19.429], [5.436, 4.942, 18.92], [7.563, 6.078, 21.453], [4.064, 3.355, 21.648], [5.813, 6.119, 23.411], [4.064, 4.826, 23.039], [9.317, 3.679, 23.464], [2.312, 2.243, 21.933], [10.35, 6.387, 14.677], [5.816, 8.929, 23.462], [7.566, 4.826, 23.037], [2.315, 6.121, 23.418], [1.489, 10.099, 11.186], [7.702, 5.682, 14.99], [2.142, 4.126, 15.861], [0.924, 7.794, 14.202], [9.651, 11.269, 15.229], [4.118, 7.563, 17.815], [3.246, 9.648, 16.144], [2.333, 2.532, 16.75], [4.351, 6.2, 15.213], [5.682, 0.833, 15.522], [1.864, 2.987, 13.217], [5.606, 0.936, 12.626], [2.379, 1.389, 15.222], [3.969, 2.204, 17.676]]}, "run_times": ["melt and quench of 2 cells with the learned potential PET-MAD, 64 runs (158 atoms): 2,617 to 5,335 s each on 4 vCPUs (AMD EPYC, Intel Xeon).", "r²SCAN relaxation, 125 runs (158 atoms): 124 to 1,173 s each on 16 vCPUs (AMD EPYC, Intel Xeon).", "HSE06 single point, 4 runs (158 atoms): 615 to 832 s each on 16 vCPUs (Intel Xeon)."]}